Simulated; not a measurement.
{"property": "charge levels of a point defect", "host": "α-quartz SiO₂", "formula": "SiO2", "space_group": "P3_221", "defect": "an interstitial K", "symbol": "K_i", "method": "The defects' values and the gaps are calculated by DFT, and not measured. The main ones are the hybrid HSE06's, with PBE0's and r²SCAN's beside them where those were obtained. The program is the DFT code, a plane-wave PAW code, at 420 eV, with one mean-value k-point in each supercell. In every functional the cell is held at r²SCAN's lattice, and the host's sites and the distances between them are r²SCAN's. At each charge r²SCAN relaxed many starts in the small cell (sites, bonds made or broken, spins and random moves), and the best of those in the main cell. HSE06 then relaxed the best few at the charges that might be stable, with further starts where a carrier might settle on one atom. PBE0, whose gap is wider, relaxed HSE06's lowest states again. Charged cells have Kumagai and Oba's correction (Phys. Rev. B 89, 195205), by our own code, with the static permittivity. Band edges are the perfect crystal's in the same functional, a hybrid's from a coarse mesh plus r²SCAN's change to a fine one, and they aren't shifted to the measured gap. As a check of the size, r²SCAN's lowest structures were relaxed again in the large cell. There is no spin–orbit coupling, dispersion term or vibrational energy. Each run's spin is collinear and fixed. Open shells with no net spin were tried only on dangling bonds in a covalent crystal, or where some moments had turned over by themselves. Holes on separate anions were mostly tried only with parallel spins, so their net spin is undecided.", "known_error": "Against 60 measured levels of pairs, most of them in Si and none a deep one in an oxide, this method's HSE06 missed by 0.09 eV on average and by at most 0.42, so close levels or spins may be in the wrong order, and 14 of the 60 came out metastable or at or beyond a band's edge. Against 18 measured binding energies HSE06 missed by 0.21 eV on average and by at most 0.74, nearly always binding too strongly. Other functionals' values weren't checked against measurements. Levels in wide-gap oxides and nitrides are probably less sure, since they move with the share of exact exchange. The large cell moved about 95% of r²SCAN's levels and bindings by 0.09 eV or less, though it tends to move a layered host's further. Searching 61 defects again, with three times the random moves, found a lower state in HSE06 for 5 of them, by 0.2 to 0.5 eV, and at 7 of 183 stable charges.", "definitions": "Each charge has the lowest sites, shape and spin that were found for it, so a level may join states on unlike sites. Levels are thermodynamic. Stable charges, structures and unlabelled values are HSE06's. A level at or just beyond an edge is of a localised state, and may lie inside the real gap, above all where HSE06's is too narrow. Another functional's values are for the same charges, from its own valence band, and may lie outside its own gap. They're left out where no such state was obtained in it, or its lowest isn't counted. A state isn't counted if a carrier has over 30% of its weight spread on the far half of the atoms, so shallow, hydrogen-like levels are missing, and such a donor or acceptor shows as charged across the gap. Nor is one in which the host breaks down at an extreme charge, by joining its anions with more holes than the parts bring or by further atoms leaving their sites, though most that have a milder charge's shape do count, as do most pairs with v_O at +2. Such states weren't searched in full. A state's energy is its cell's less the perfect cell's, with its electrons exchanged at the valence band's top and no reservoir for its atoms. Its nearest atoms are in Å from its middle. An atom's moment is the spin in its share of the cell, which can be a neighbour's dangling bond's. A small v is a vacancy.", "notes_with_values_in_HSE06_unless_they_name_another_method": ["Some of these results are doubtful; see the notes after them."], "band_gap_eV": {"HSE06": 7.78, "PBE0": 8.55, "r2SCAN": 6.6}, "stable_charges_in_HSE06": [1, -1], "charge_transition_levels": [{"transition": "(+1/-1)", "above_valence_band_eV": {"HSE06": 6.58, "PBE0": 6.98, "r2SCAN": 5.71, "r2SCAN_in_the_large_cell": 5.63}, "below_conduction_band_in_HSE06_eV": 1.2}], "levels_of_metastable_charges_between": [{"transition": "(+1/0)", "above_valence_band_eV": {"HSE06": 7.47, "r2SCAN": 6.52}, "below_conduction_band_in_HSE06_eV": 0.31}, {"transition": "(0/-1)", "above_valence_band_eV": {"HSE06": 5.69, "r2SCAN": 4.91}, "below_conduction_band_in_HSE06_eV": 2.09}], "states": [{"method": "HSE06", "charge": 1, "stable_for_fermi_levels_eV": [0.0, 6.58], "net_spin_μB": 0, "structure": "One K lies between the sites, with 8 O at 2.39 to 3.09 Å and 4 Si at 2.95 to 3.07 Å.", "energy_eV": {"HSE06": -1542.456}, "of_which_Kumagai_Oba_correction_eV": 0.513, "nearest_atoms": ["K 0.00 0.00 0.00", "O -1.91 -1.44 0.10", "O 2.20 0.94 -0.13"]}, {"method": "HSE06", "charge": 0, "stable_for_fermi_levels_eV": null, "net_spin_μB": 1, "structure": "One K lies between the sites, with 7 O at 2.40 to 2.76 Å and 3 Si at 2.93 to 3.01 Å. Its largest moments, in μB, are 0.57 on Si.", "energy_eV": {"HSE06": -1534.985}, "of_which_Kumagai_Oba_correction_eV": 0}, {"method": "HSE06", "charge": -1, "stable_for_fermi_levels_eV": [6.58, 7.78], "net_spin_μB": 0, "structure": "One Si lies between the sites, with 3 O at 1.62 to 1.69 Å and 1 Si at 2.55 Å. One K lies between the sites, with 7 O at 2.34 to 2.96 Å. A 4-fold site of Si is empty, 1.88 Å from the Si and 1.71 Å from the K. Those two atoms are 3.34 Å apart.", "energy_eV": {"HSE06": -1529.296}, "of_which_Kumagai_Oba_correction_eV": 0.168, "nearest_atoms": ["Si 1.47 -0.61 -0.65", "K -1.55 0.19 0.54", "O 1.37 0.94 -1.12", "O 1.30 -0.43 1.02", "O -0.11 -1.12 -0.97", "O -0.68 2.35 0.32", "O 0.43 -2.65 -2.96"]}], "search": {"charges_tried": [-3, -2, -1, 0, 1], "r2SCAN_relaxations_in_the_small_cell": 273, "r2SCAN_relaxations_in_the_main_cell": 28, "HSE06_relaxations": 10}, "host_crystal": {"lattice": "relaxed in r²SCAN", "primitive_cell_Å": ["4.9208 0.0000 0.0000", "-2.4604 4.2615 0.0000", "0.0000 0.0000 5.4165"], "atoms_Å": ["Si 2.3079 0.0000 3.6110", "Si -1.1539 1.9987 1.8055", "Si 1.3064 2.2628 0.0000", "O -1.0889 3.1153 2.9720", "O 0.3069 1.7608 1.1665", "O 0.7820 3.6469 4.7775", "O 3.2424 0.6146 2.4444", "O 1.3715 1.1462 4.2499", "O 2.7673 2.5007 0.6389"], "static_permittivity_in_r2SCAN_xx_yy_zz": [4.4, 4.4, 4.6], "supercells": {"small": {"atoms": 72, "nearest_image_Å": 10.1}, "main": {"atoms": 144, "nearest_image_Å": 13, "matrix": [[-2, 1, 0], [-2, -3, 0], [2, 1, 2]], "k_point": [0.23, -0.23, -0.25]}, "large": {"atoms": 288, "nearest_image_Å": 16.9}}}, "notes_on_the_results": {"notes_with_values_in_HSE06_unless_they_name_another_method": ["K_i(-1) has more of the host's atoms off their sites than at +1, so its further carriers may be held by the rearranged host as much as by the defect."]}, "run_times": ["search of many r²SCAN relaxations, four at a time, in the small cell, 5 runs (73 atoms): 149 to 1,257 s each on 16 vCPUs (AMD EPYC).", "r²SCAN relaxation, in the main cell, 29 runs: 29 to 336 s each on 8 vCPUs (AMD EPYC).", "HSE06 band edges, in the primitive cell (9 atoms): 14 s on 32 vCPUs (AMD EPYC).", "r²SCAN band edges, in the primitive cell, 2 runs (9 atoms): 5 to 16 s each on 32 vCPUs (AMD EPYC).", "HSE06 relaxation, in the main cell, 11 runs: 5 to 12 s each on one H100.", "r²SCAN relaxation, in the large cell: 27 s on 32 vCPUs (AMD EPYC).", "r²SCAN relaxation, in the large cell, 2 runs: 5 to 7 s each on one H100.", "PBE0 relaxation, in the main cell, 3 runs: 5 to 6 s each on one H100.", "PBE0 band edges, in the primitive cell (9 atoms): 12 s on 32 vCPUs (AMD EPYC)."]}